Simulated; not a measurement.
{"formula": "W3Ru3Pt2", "space_group": "Pmmm", "property": "electric field gradients and quadrupole couplings", "method": {"name": "r²SCAN", "program": "dft", "known_error": "In our tests on 74 crystals, 83 quadrupole couplings of various elements lay typically 10% from the measured ones, and within 25% four times in five, though small ones can be far off."}, "notes": ["Spin–orbit coupling is left out, which can move the gradients at and beside W and Pt. In our tests it moved some heavy elements' by next to nothing, and Bi's in Bi₂Se₃ by over half."], "caution": "Some of these results are doubtful; see the notes after them.", "structure": {"cell": {"a": 3.902, "b": 3.913, "c": 7.683}, "sites": [["W", "1a", 0, 0, 0], ["W", "2s", 0.5, 0, 0.2553], ["Ru", "1c", 0, 0, 0.5], ["Ru", "1f", 0.5, 0.5, 0], ["Ru", "1h", 0.5, 0.5, 0.5], ["Pt", "2r", 0, 0.5, 0.2526]], "relaxed_in": "r²SCAN", "starting_structure": "a calculated one from the Alexandria database"}, "values": {"sites": null}, "ground_state": {"method": "r²SCAN", "program": "dft", "energy_above_hull_meV_per_atom": 71, "magnetic_order": "none"}, "notes_on_the_results": {"notes": ["The gradients are for atoms at rest. Vzz is the tensor's principal value of largest size, in 10²¹ V/m², and η its asymmetry. A site's number counts its element's sites in the structure's order. None is given as a value, since a gradient at Pt didn't settle.", "The gradient at Pt didn't settle, since its Vzz of about −0.27 changes by 0.14 on a coarser mesh of k-points.", "Vzz at other sites: W1 +6.70 (with η = 0.84, so of unsure sign), W2 +3.47 (with η = 0.92, so of unsure sign), Ru1 +1.80, Ru2 −3.39, Ru3 +2.66.", "At another element's site that isn't called unsure, a coarser mesh of k-points may change the gradient by up to a quarter, or by 0.04 × 10²¹ V/m² where it is small."]}, "run_times": {"this_property": ["r²SCAN single point with electric field gradients, 2 runs (8 atoms, 800 eV cutoff): 42 s (1,568 k-points) and 76 s (3,360 k-points) on 16 vCPUs (AMD EPYC)."]}}